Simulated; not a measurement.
{"formula": "LiSr3TcO6", "space_group": "R-3c", "property": "relaxed structure and formation energy", "method": {"name": "r²SCAN", "program": "dft", "known_error": "On oxides and halides in our tests, it missed measured formation enthalpies by 0.07 eV per atom and volumes by 1% on average. Its competing phases and elements may have used any of our builds. Put on one zero, their energies agreed within 0.13 meV per atom in nine of ten, but about one magnetic run in fifty ended in another state."}, "notes": ["A learned potential took the relaxation's first steps, and DFT finished it. No distortion of lower symmetry was looked for, except any that an order of spins or orbitals brings, so the crystal may be unstable against one.", "The hull is built from a list of measured and predicted phases of these elements, in the same method. Most of those were relaxed by a learned potential and then loosely by DFT, which in a few left the potential's cell as it was.", "In our tests the cohesive energies of 22 transition metals missed by 0.4 eV per atom on average, and a compound carries its elements' errors in proportion.", "The density takes Tc's mass number as 98.", "The formation energy is relative to bcc Li, fcc Sr (ferromagnetic in r²SCAN, unlike the real metal; the moments lower that metal by about 8 meV per Sr atom), hcp Tc and O₂ molecules.", "Our list of phases has no other structure of this formula, so none was compared.", "Technetium has no stable isotope, so this crystal is radioactive.", "Its gap is called direct or indirect in the zone of the magnetic cell, which is twice as large as the crystal's primitive cell and folds its bands.", "r²SCAN can choose the wrong magnetic order, or give one to a crystal that really has none."], "caution": "Some of these results are doubtful; see the notes after them.", "values": {"formation_energy_eV_per_atom": -2.582, "energy_above_hull_meV_per_atom": 0, "cohesive_energy_eV_per_atom": 5.33, "band_gap_eV": 0.3, "gap_is_direct": false, "least_direct_gap_eV": 0.34, "density_g_per_cm3": 5.14, "volume_Å3_per_atom": 13.62, "magnetic_order": "antiferromagnetic", "kind_of_order_is_decided_in_this_method": true, "net_moment_μB_per_formula_unit": 0.0, "dimensions_of_bonding": 3, "is_polar": false, "nearest_neighbours_Å": {"Tc–O": 1.97, "Li–O": 2.26, "Sr–O": 2.48}, "neighbours": {"Li": "6 O at 2.26 Å [distorted LiO₆ trigonal prism]", "Sr": "8 O at 2.48 to 2.78 Å", "Tc": "6 O at 1.97 Å [TcO₆ octahedron]", "O": "1 Tc at 1.97 Å, 1 Li at 2.26 Å and 4 Sr at 2.48 to 2.78 Å"}, "shortest_distances_of_other_pairs_Å": {"Li–Tc": 2.77, "Sr–Tc": 3.25, "Li–Sr": 3.46, "Sr–Sr": 3.62}, "lowest_mixture_of_other_formulas": [{"formula": "Sr2TcO4", "space_group": "I4/mmm", "share_of_atoms": 0.424, "formation_energy_eV_per_atom": -2.622, "structure_is_from": "the Materials Project"}, {"formula": "LiSr2TcO6", "space_group": "I4/m", "share_of_atoms": 0.303, "formation_energy_eV_per_atom": -2.39, "structure_is_from": "our own calculations"}, {"formula": "SrO", "space_group": "Fm-3m", "share_of_atoms": 0.182, "formation_energy_eV_per_atom": -2.976, "structure_is_from": "the Materials Project"}, {"formula": "Li2O", "space_group": "Fm-3m", "share_of_atoms": 0.091, "formation_energy_eV_per_atom": -1.982, "structure_is_from": "the Materials Project"}], "energy_above_that_mixture_meV_per_atom": -24}, "structure": {"cell": {"a": 9.673, "c": 11.095}, "sites": [["Li", "6a", 0, 0, 0.25], ["Sr", "18e", 0.3578, 0, 0.25], ["Tc", "6b", 0, 0, 0], ["O", "36f", 0.0216, 0.1739, 0.395]], "relaxed_in": "r²SCAN", "before_relaxation": {"source": "a guess, made by putting other elements into another crystal's structure, and relaxing or resizing it with learned potentials", "space_group": "R-3c", "cell": {"a": 9.651, "c": 11.042}, "sites": [["Li", "6a", 0, 0, 0.25], ["Sr", "18e", 0.357, 0, 0.25], ["Tc", "6b", 0, 0, 0], ["O", "36f", 0.0226, 0.1736, 0.3951]]}}, "notes_on_the_results": {"notes": ["Through its 6 O, Li shares faces with 2 Tc, edges with 9 Sr, and corners with 6 Sr. Through its 8 O, Sr shares faces with 4 Sr and 2 Tc, edges with 3 Li and 4 Sr, and corners with 2 Li, 4 Sr and 2 Tc. Through its 6 O, Tc shares faces with 2 Li and 6 Sr, and corners with 6 Sr.", "The relaxed crystal is itself among the listed phases, one built by analogy with a form of LiSr₃RuO₆.", "A distortion to a lower symmetry strains the crystal by up to 1.4% and shifts atoms by up to 0.08 Å, which is averaged out in the structure that is given. Before that averaging, Tc has 6 O (4 at 1.95 and 2 at 2.02 Å).", "Without a U, the gap in r²SCAN of a compound with moments on an open d shell can be several times too narrow."]}, "run_times": {"relaxation_and_ground_state": ["The learned potential PET-MAD, first guess at the structure, which DFT may not use (22 atoms): 9 s on 4 vCPUs (AMD EPYC).", "r²SCAN single point, 3 runs (22 atoms): from 16 s (108 k-points, light settings) to 26 s (32 k-points, spin-polarised) on 4 vCPUs (Intel Xeon), summing to 65 s.", "r²SCAN single point, 21 runs (spin-polarised): from 9 s (22 atoms, 108 k-points, light settings) to 2.2 min (44 atoms, 64 k-points, light settings) on 16 vCPUs, summing to 14 min.", "r²SCAN relaxation, 4 runs (spin-polarised): from 23 s (22 atoms, 128 k-points, 5 steps) to 1.7 min (44 atoms, 45 k-points, 9 steps) on 16 vCPUs (Intel Xeon), summing to 4.1 min.", "r²SCAN single point with band energies, 2 runs (44 atoms, 64 k-points, spin-polarised): 1.9 min (bands at 59 k-points) and 3.6 min (bands at 129 k-points) on 16 vCPUs (Intel Xeon).", "Together these used 6.3 vCPU-hours."]}}